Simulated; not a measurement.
{"formula": "Ag3Ga(PO4)2", "space_group": "C2/m", "property": "band gap", "method": {"name": "HSE06, without phonons or spin–orbit coupling, but for the values that name the coupling", "program": "dft", "known_error": "In our tests on 80 compounds of Cu or Ag, HSE06 missed the measured gap by 0.35 eV on average, and was usually too narrow."}, "notes": ["HSE06's band edges were sought on its k-mesh, at points where the ground state's bands lie at or near their edges, and where its own levels pointed to a narrower gap. So a place that symmetry doesn't fix is usually taken from those bands, and is only rough.", "Coordinates of k are in the reciprocal axes of the conventional cell."], "structure": {"cell": {"a": 8.454, "b": 5.277, "c": 7.443, "beta": 95.47}, "sites": [["Ag", "2a", 0, 0, 0], ["Ag", "4i", 0.3493, 0, 0.8403], ["Ga", "2c", 0, 0, 0.5], ["P", "4i", 0.3351, 0, 0.3042], ["O", "4i", 0.2215, 0, 0.4496], ["O", "4i", 0.2455, 0, 0.1132], ["O", "8j", 0.055, 0.2632, 0.6851]], "relaxed_in": "r²SCAN", "starting_structure": "a calculated one, made by putting other elements into a structure from the Materials Project or the Crystallography Open Database and relaxing it with the learned potential PET-OMat"}, "values": {"band_gap_eV": 3.17, "gap_type": "indirect", "valence_top_at": "near k = (0, 0.6, 0.5)", "conduction_bottom_at": "Γ", "least_direct_gap_eV": 3.39, "least_direct_gap_at": "Γ", "band_gap_with_spin_orbit_eV": 3.14}, "ground_state": {"method": "r²SCAN", "program": "dft", "energy_above_hull_meV_per_atom": 14, "band_gap_eV": 2.0, "magnetic_order": "none"}, "notes_on_the_results": {"notes": ["The gap with spin–orbit coupling is HSE06's, less the 0.03 eV that the coupling takes from the gap in r²SCAN on this structure."]}, "run_times": {"this_property": ["HSE06 single point with band energies (14 atoms, 63 k-points, bands at 6 k-points): 26 s on 16 vCPUs (AMD EPYC).", "r²SCAN+SOC single point with band energies (14 atoms, 63 k-points, with a search for the band edges over many further k-points): 18 s on 16 vCPUs (AMD EPYC).", "Together these used 12 vCPU-minutes.", "Of these, the runs added for a study of the band edges with spin–orbit coupling (methods run: r²SCAN+SOC) used 4.8 vCPU-minutes.", "A calculation may also rest on runs that weren't added for it."]}}